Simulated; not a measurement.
{"formula": "NiTiO3", "space_group": "P1", "property": "magnetic ground state among collinear orders", "method": {"name": "r²SCAN+U (U = 2.4 eV on Ni and 1.4 eV on Ti)", "program": "dft", "known_error": "On oxides and halides with a U in our tests, it told rightly whether a magnet has a net moment or is an antiferromagnet in 158 of 184, missed measured ordered moments by 0.3 μB on average, and gave an order to 10 of 11 that really have none. Its competing phases and elements may have used any of our builds. Put on one zero, their energies agreed within 0.13 meV per atom in nine of ten, but about one magnetic run in fifty ended in another state."}, "notes": ["The moments are spins alone, and a site's is that within a sphere whose radius is about 0.4 of its atom's shortest bond.", "A label such as Ni1 counts that element's sites, in the structure's order.", "In our tests on oxides of divalent Mn or Ni, the gap in r²SCAN with a U was mostly too narrow, by up to 1.8 eV."], "caution": "Some of these results are doubtful; see the notes after them.", "structure": {"cell": {"a": 5.451, "b": 8.965, "c": 8.966, "alpha": 68.46, "beta": 84.95, "gamma": 85.05}, "sites": [["Ni", "1a", 0, 0, 0], ["Ni", "1a", 0.0001, 0.2518, 0.2455], ["Ni", "1a", 0.0835, 0.3993, 0.8997], ["Ni", "1a", 0.0905, 0.8975, 0.3956], ["Ni", "1a", 0.4858, 0.7485, 0.2519], ["Ni", "1a", 0.4893, 0.2515, 0.7458], ["Ni", "1a", 0.5897, 0.3985, 0.3972], ["Ni", "1a", 0.9915, 0.7474, 0.7457], ["Ti", "1a", 0.005, 0.5004, 0.5012], ["Ti", "1a", 0.0681, 0.6601, 0.1458], ["Ti", "1a", 0.0774, 0.1449, 0.6452], ["Ti", "1a", 0.4944, 0.496, 0.0044], ["Ti", "1a", 0.4962, 0.0093, 0.4869], ["Ti", "1a", 0.5784, 0.6422, 0.6475], ["Ti", "1a", 0.5837, 0.9023, 0.8933], ["Ti", "1a", 0.6036, 0.1453, 0.1349], ["O", "1a", 0.131, 0.3505, 0.691], ["O", "1a", 0.1367, 0.9592, 0.5976], ["O", "1a", 0.137, 0.842, 0.1994], ["O", "1a", 0.1466, 0.4656, 0.0994], ["O", "1a", 0.2763, 0.5448, 0.3553], ["O", "1a", 0.3014, 0.5994, 0.79], ["O", "1a", 0.3043, 0.0392, 0.8477], ["O", "1a", 0.3153, 0.1017, 0.2915], ["O", "1a", 0.439, 0.1908, 0.5438], ["O", "1a", 0.4465, 0.2949, 0.957], ["O", "1a", 0.446, 0.7031, 0.0336], ["O", "1a", 0.45, 0.7941, 0.4604], ["O", "1a", 0.6271, 0.8592, 0.6963], ["O", "1a", 0.6273, 0.9548, 0.0929], ["O", "1a", 0.6348, 0.3591, 0.1877], ["O", "1a", 0.6373, 0.458, 0.5986], ["O", "1a", 0.7693, 0.5489, 0.8523], ["O", "1a", 0.7798, 0.0472, 0.3519], ["O", "1a", 0.7978, 0.0968, 0.7887], ["O", "1a", 0.8012, 0.5997, 0.2932], ["O", "1a", 0.9344, 0.1996, 0.0493], ["O", "1a", 0.9334, 0.791, 0.9523], ["O", "1a", 0.9392, 0.6882, 0.5479], ["O", "1a", 0.9476, 0.2921, 0.4586]], "relaxed_in": "r²SCAN+U (U = 2.4 eV on Ni and 1.4 eV on Ti)", "starting_structure": "a calculated one from the Materials Project"}, "values": {"magnetic_order": "ferrimagnetic", "kind_of_order_is_decided_in_this_method": false, "net_moment_μB_per_formula_unit": 1.5, "magnetisation_T": 0.35, "site_moments_μB": {"Ni1": -1.65, "Ni2": 1.69, "Ni3": 1.68, "Ni4": 1.68, "Ni5": 1.68, "Ni6": 1.68, "Ni7": 1.68, "Ni8": 1.68, "Ti1": 0.05, "Ti2": 0.04, "Ti3": 0.04, "Ti4": 0.04, "Ti5": 0.04, "Ti6": 0.05, "Ti8": 0.04, "O1": 0.06, "O2": 0.05, "O3": 0.04, "O4": 0.06, "O5": 0.06, "O6": 0.06, "O8": 0.06, "O9": 0.06, "O10": 0.06, "O11": 0.03, "O12": 0.06, "O13": 0.03, "O15": 0.05, "O16": 0.06, "O17": 0.06, "O18": 0.05, "O20": 0.05, "O21": 0.04, "O23": 0.06, "O24": 0.05}, "list_of_orders": [{"order": "spins opposed in none of the Ni4–Ni5 pairs at 2.89 Å, all of the Ni3–Ni8 pairs at 2.93 Å, none of the Ni6–Ni7 pairs at 2.93 Å, none of the Ni4–Ni8 pairs at 2.95 Å, all of the Ni1–Ni4 pairs at 3.39 Å, all of the Ni1–Ni5 pairs at 3.67 Å and all of the Ni1–Ni2 pairs at 3.69 Å", "energy_meV_per_magnetic_atom": -2.2}, {"order": "the ground state's order (spins opposed in none of the Ni4–Ni5 pairs at 2.89 Å, none of the Ni3–Ni8 pairs at 2.93 Å, none of the Ni6–Ni7 pairs at 2.93 Å, none of the Ni4–Ni8 pairs at 2.95 Å, all of the Ni1–Ni4 pairs at 3.39 Å, all of the Ni1–Ni5 pairs at 3.67 Å and all of the Ni1–Ni2 pairs at 3.69 Å)", "energy_meV_per_magnetic_atom": -2.2}, {"order": "spins opposed in none of the Ni4–Ni5 pairs at 2.89 Å, none of the Ni3–Ni8 pairs at 2.93 Å, all of the Ni6–Ni7 pairs at 2.93 Å, none of the Ni4–Ni8 pairs at 2.95 Å, all of the Ni1–Ni4 pairs at 3.39 Å, all of the Ni1–Ni5 pairs at 3.67 Å and all of the Ni1–Ni2 pairs at 3.69 Å", "energy_meV_per_magnetic_atom": -2.2}, {"order": "spins opposed in all of the Ni4–Ni5 pairs at 2.89 Å, none of the Ni3–Ni8 pairs at 2.93 Å, all of the Ni6–Ni7 pairs at 2.93 Å, none of the Ni4–Ni8 pairs at 2.95 Å, none of the Ni1–Ni4 pairs at 3.39 Å, all of the Ni1–Ni5 pairs at 3.67 Å and all of the Ni1–Ni2 pairs at 3.69 Å", "energy_meV_per_magnetic_atom": -2.0}, {"order": "parallel spins", "energy_meV_per_magnetic_atom": 0}]}, "measured": ["Measured on TiNiO3 (R-3): saturation moment per atom 0.446 μB (in a saturating field, 1.5 K, pulsed-field magnetisation)."], "ground_state": {"method": "r²SCAN+U", "program": "dft", "energy_above_hull_meV_per_atom": 18}, "notes_on_the_results": {"notes": ["By their coarse meshes of k-points, the list's energies can be several meV off.", "The crystal lies 18 meV per atom above another structure of this formula, a measured one (COD 9007389) in space group R-3.", "The magnetic order is undecided, since the lowest states are too close to rank with confidence. One of them has opposed spins and no net moment, and the values are for another. Spins are parallel out to 2.98 Å, and opposed in all of the Ni1–Ni4 pairs at 3.39 Å and in all of the Ni1–Ni3 pairs at 3.42 Å.", "This is the lowest state found from 49 collinear starts. The list's distances and energies, per Ni, are from rougher runs with fewer k-points, on the structure relaxed from parallel spins. With the full k-points, and relaxed only where that promised a gain, this state lies 2.2 meV per Ni below parallel spins. Relaxing this order promised next to no gain, so its structure is the one to which the parallel start relaxed. The gap depends on the order: in r²SCAN+U and on the same k-points, another state, with opposed spins and no net moment, has a gap that is 0.06 eV wider. The list leaves out further states, from −2.1 up."]}}